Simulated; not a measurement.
{"formula": "Hg(OH)F", "space_group": "P2_12_12_1", "property": "Seebeck coefficient against doping and temperature", "of": {"carriers": "holes"}, "method": {"name": "Boltzmann equation at a constant relaxation time, on HSE06's bands with spin–orbit coupling, as our own script fitted them to its levels and r²SCAN's", "program": "The DFT code and BoltzTraP2 26.3.1", "known_error": "In our only tests with gaps over 1 eV in r²SCAN, on three oxides and TiCoSb, whose gaps reach 2.2 eV, it fell short of all 14 measured coefficients, typically by a third."}, "notes": ["BoltzTraP2 interpolated the bands from 176 k-points that symmetry leaves distinct, and misses further points near the edges by about 1 meV.", "Each mass is that of one parabolic band with as many holes and the same conductivity or Seebeck coefficient.", "The values without an axis are for grains of all orientations side by side.", "While one sign of carrier conducts, the coefficient depends on how the relaxation time changes with energy, and not on its length. The second set of values has scattering in proportion to the density of states, which in doped crystals missed measurements by more, nearly always falling short, and sometimes had the wrong sign.", "Doping only moves the Fermi level in the static crystal's bands, which is crude at 10²¹ per cm³. Phonon drag and polarons are left out, and whether the crystal can be so doped or so heated isn't calculated.", "The remaining notes are on the crystal's structure and ground state.", "The gap in r²SCAN is typically 20 to 30% too narrow, by our tests."], "caution": "Some of these results are doubtful; see the notes after them.", "structure": {"cell": {"a": 4.945, "b": 5.969, "c": 6.921}, "sites": [["Hg", "4a", 0.2463, 0.0039, 0.1386], ["O", "4a", 0.0361, 0.9023, 0.3891], ["H", "4a", 0.1397, 0.4893, 0.1081], ["F", "4a", 0.0957, 0.392, 0.6109]], "relaxed_in": "r²SCAN", "starting_structure": "a measured one from the Crystallography Open Database"}, "values": {"net_doping_per_cm3": [1e+18, 1e+19, 1e+20, 1e+21], "seebeck_coefficient_microvolt_per_K": {"300 K": [626, 430, 247, 107], "600 K": [744, 546, 351, 169], "900 K": [792, 593, 396, 202]}, "seebeck_coefficient_with_scattering_by_density_of_states_microvolt_per_K": {"300 K": [521, 325, 146, 58], "600 K": [651, 454, 262, 111], "900 K": [722, 523, 328, 150]}, "seebeck_coefficient_by_axis_microvolt_per_K": {"a": {"300 K": [618, 422, 240, 99], "600 K": [735, 537, 342, 162], "900 K": [787, 588, 391, 200]}, "b": {"300 K": [616, 420, 237, 100], "600 K": [734, 536, 340, 161], "900 K": [785, 586, 389, 198]}, "c": {"300 K": [638, 441, 258, 115], "600 K": [755, 557, 361, 177], "900 K": [797, 599, 401, 206]}}, "conductivity_over_relaxation_time_1e18_per_ohm_m_s": {"300 K": [0.013, 0.13, 1.3, 11], "600 K": [0.011, 0.11, 1.1, 10], "900 K": [0.0098, 0.098, 0.97, 9.1]}, "conductivity_over_relaxation_time_by_axis_1e18_per_ohm_m_s": {"a": {"300 K": [0.01, 0.1, 0.96, 7.9], "600 K": [0.0079, 0.079, 0.78, 6.9], "900 K": [0.0066, 0.066, 0.66, 6.1]}, "b": {"300 K": [0.012, 0.12, 1.2, 9.5], "600 K": [0.0097, 0.096, 0.95, 8.4], "900 K": [0.008, 0.08, 0.79, 7.3]}, "c": {"300 K": [0.017, 0.17, 1.7, 16], "600 K": [0.016, 0.16, 1.6, 16], "900 K": [0.015, 0.15, 1.5, 14]}}, "fermi_level_below_the_valence_band_top_eV": {"300 K": [-0.11, -0.05, 0.01, 0.11], "600 K": [-0.3, -0.18, -0.06, 0.08], "900 K": [-0.52, -0.34, -0.16, 0.04]}, "conductivity_mass_in_electron_masses": {"300 K": [2.1, 2.1, 2.2, 2.5], "600 K": [2.5, 2.5, 2.5, 2.7], "900 K": [2.9, 2.9, 2.9, 3.1]}, "seebeck_mass_in_electron_masses": {"300 K": [2.8, 2.8, 3.1, 3.9], "600 K": [3.5, 3.5, 3.5, 3.7], "900 K": [3.4, 3.4, 3.4, 3.3]}, "highest_power_factor_over_relaxation_time_1e10_W_per_m_K2_s": {"300 K": 13, "600 K": 30, "900 K": 37}, "doping_at_that_power_factor_per_cm3": {"300 K": 8e+20, "600 K": 1e+21, "900 K": 1e+21}, "seebeck_coefficient_at_that_power_factor_microvolt_per_K": {"300 K": 120, "600 K": 169, "900 K": 202}, "gap_of_these_bands_eV": 2.73}, "ground_state": {"method": "r²SCAN", "program": "dft", "energy_above_hull_meV_per_atom": 0, "magnetic_order": "none"}, "notes_on_the_results": {"notes": ["The bands are r²SCAN's, corrected by a fit to HSE06's own levels at 40 k-points. Near the edges the fit misses a point that is left out of it by about 4 meV, on average.", "The bands have a gap of 2.73 eV, against a gap of 1.62 eV in r²SCAN with spin–orbit coupling.", "Within 0.3 eV of their top, the valence bands have maxima at the zone-boundary point k = (0, 0.5, 0) (one valley), at the zone-boundary point k = (0.5, 0, 0) (one valley, 0.06 eV lower), at the zone-boundary point k = (0, 0.5, 0) (one valley, 0.13 eV lower) and at the zone-boundary point k = (0.5, 0, 0) (one valley, 0.26 eV lower). Here k is in the reciprocal axes of the conventional cell. Valleys with a barrier of under 15 meV between them count as one.", "The highest power factor is sought among the dopings of 10¹⁷ to 10²¹ per cm³ that give the coefficient the carriers' own sign, and leave the Fermi level within 0.5 eV of the gap. At 600 and 900 K it is still rising at one of those limits."]}, "run_times": {"this_property": ["r²SCAN+SOC single point with band energies, 5 runs (16 atoms, 48 k-points): from 14 s (bands at 33 k-points) to 26 s (bands at 71 k-points) on 16 vCPUs (AMD EPYC), summing to 96 s.", "Gaussian-process model of a hybrid's correction to the bands, 3 runs: 2 to 3 s each on 4 vCPUs (AMD EPYC), summing to 7 s.", "HSE06+SOC single point with band energies, 2 runs (16 atoms, 24 k-points, light settings): 3.0 min (bands at 12 k-points) and 4.6 min (bands at 18 k-points) on 16 vCPUs (Intel Xeon).", "BoltzTraP2, band interpolation and Boltzmann transport (16 atoms, 10 bands, 176 irreducible k-points): 6 s on 4 vCPUs (AMD EPYC).", "BoltzTraP2, band interpolation and search for valleys (16 atoms, 10 bands, 176 irreducible k-points): 4 s on 4 vCPUs (AMD EPYC).", "Together these used 2.5 vCPU-hours."]}}